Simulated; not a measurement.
{"formula": "Cs7Au5H2", "space_group": "Immm", "property": "plasma frequency and Fermi velocity", "method": {"name": "r²SCAN", "program": "The DFT code and BoltzTraP2 26.3.1", "known_error": "In our tests on 28 metals, its plasma frequencies missed the measured ones by 13% in the median and were mostly too high, most of all in the magnets Fe and FeSn, at 1.7 and 2.6 times the measured."}, "notes": ["BoltzTraP2 interpolated the bands from 454 irreducible k-points. The sums over the Fermi surface are at 300 K, without spin–orbit coupling. The plasma frequency is Drude's, unscreened. All electrons are taken to have one mean free path λ, which isn't calculated. Correlations that make electrons heavier are left out."], "structure": {"cell": {"a": 6.265, "b": 9.31, "c": 18.146}, "sites": [["Cs", "2a", 0, 0, 0], ["Cs", "4h", 0, 0.2093, 0.5], ["Cs", "8l", 0, 0.2792, 0.1846], ["Au", "2d", 0.5, 0, 0.5], ["Au", "4i", 0, 0, 0.3294], ["Au", "4j", 0.5, 0, 0.1344], ["H", "4g", 0, 0.3236, 0]], "relaxed_in": "r²SCAN", "starting_structure": "a calculated one, made by putting other elements into a structure from the Materials Project or the Crystallography Open Database and relaxing it with the learned potential PET-OMat"}, "values": {"plasma_frequency_eV": 1.69, "rms_fermi_velocity_1e5_m_per_s": 3.03, "resistivity_times_mean_free_path_1e-16_ohm_m2": 54.9, "lowest_plasma_frequency_eV": 1.0, "highest_plasma_frequency_eV": 2.19, "resistivity_times_mean_free_path_along_best_axis_1e-16_ohm_m2": 34.3, "resistivity_times_mean_free_path_along_worst_axis_1e-16_ohm_m2": 142}, "ground_state": {"method": "r²SCAN", "program": "dft", "energy_above_hull_meV_per_atom": 54, "magnetic_order": "none"}, "notes_on_the_results": {"notes": ["The plasma frequency is 2.19 eV along a, 1.67 along b and 1.00 along c, with a root mean square of 1.69. On their own k-mesh, these sums have 0.45 states per eV and atom at the Fermi level.", "The resistivity times λ is 34.3 × 10⁻¹⁶ Ω m² along a, 54.4 along b and 142 along c, with a harmonic mean of 54.9."]}, "run_times": {"this_property": ["r²SCAN single point with band energies, 7 runs (14 atoms, 120 k-points): from 7 s (bands at 30 k-points) to 80 s (bands at 320 k-points) on 16 vCPUs, summing to 3.8 min.", "BoltzTraP2, band interpolation and Boltzmann transport, 4 runs (14 atoms, 5 bands): from 2 s (77 irreducible k-points) to 3 s (454 irreducible k-points) on 4 vCPUs (AMD EPYC), summing to 10 s.", "Together these used 62 vCPU-minutes."]}}